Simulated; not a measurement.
{"material": "Cmcm ScGe(111) on P-3m1 Ta₂C(0001)", "family": "joints between two conductors", "design": {"substrate": "Ta2C", "film": "ScGe", "fit": 1}, "method": "One abrupt interface between two stoichiometric slabs in vacuum, at 0 K, with the film strained to the substrate. Indices are on the axes of each space group's standard setting. Each crystal was relaxed beforehand in r²SCAN+rVV10 in VASP. The learned potential PET-MAD ranked its faces and endings, and with D3 chose the arrangement, and but for magnetic metals and some other magnets set the film's thinning and inner displacements and each slab's far face, which DFT holds as they are. r²SCAN+rVV10 in our DFT code (PAW, 480 eV, dipole correction) relaxed up to 6 Å on each side of the interface, and the same atoms of each slab alone, for up to three pairs of endings. The values are those of the pair with the highest work of separation less the cost of its two cuts, which is the potential's less what the bare slabs gain in DFT.", "check_against_measurements": {"summary": "The works were compared with published values for 30 pairs. The 6 pairs of solid elements, whose values rest on estimated surface energies, were 0.27 J/m² off (root mean square), but the 24 of a metal on a carbide, nitride or boride, mostly measured as liquid drops and then raised by 28% (the median by which the solid metals' calculated surface energies exceed their liquids' measured surface tensions), were 1.3 J/m² too high on average, and their differences hardly beat predicting none (1.15 against 1.26 J/m²). The work functions of 41 faces, nearly all of elements, were 0.31 eV off, and 0.11 eV too low on average. Works between other compounds, and the distance, are unchecked. About a fifth of the library was added after this comparison: most of its magnets, ordered alloys and semimetals, every crystal of over 24 atoms, and those with Pr, Nd or a noble gas.", "properties": {"work of separation": {"bar": "missed, with an error in a change of 1.18 J/m², against a bar of 0.45 and 1.44 for predicting no change", "least_change_taken_as_resolved": "1.45 J/m²"}, "contact potential": {"bar": "missed, with an error in a change of 0.41 eV, against a bar of 0.30 and 0.82 for predicting no change", "least_change_taken_as_resolved": "0.45 eV"}}}, "warnings": ["Nothing tests how far the two crystals would react in time, or whether this interface could be grown. Other faces, endings or oxygen contents can give very different values."], "substrate": {"formula": "Ta2C", "space_group": "P-3m1", "lattice_lengths_A": [3.103, 3.103, 4.935], "face": "(0001)", "cells_in_the_ending": 1, "outer_planes_before_relaxing": "Ta, C at 1.3 Å, Ta at 2.5 Å", "on_the_relaxed_bare_face": "each element's outermost atom lies at a depth of 0.0 Å for Ta and 1.2 Å for C", "bare_work_function_eV": 5.05}, "film": {"formula": "ScGe", "space_group": "Cmcm", "lattice_lengths_A": [4.009, 10.064, 3.758], "face": "(111)", "cells_in_the_ending": 1, "outer_planes_before_relaxing": "ScGe, ScGe at 0.8 Å, ScGe at 2.7 Å", "on_the_relaxed_bare_face": "each element's outermost atom lies at a depth of 0.0 Å for Ge and 0.3 Å for Sc", "note": "The lattice lengths are the unstrained crystal's, and the bare levels the strained film's.", "bare_work_function_eV": 4.14}, "fit": "2 cells of ScGe(111) on 7 of Ta₂C(0001), with [1-10] along [1-100], in 58.4 Å² and 103 atoms; the film is strained by +3.0% and −1.2% in the plane and −0.2% along its normal", "values": {"work_of_separation_J_per_m2": 3.77, "shortest_distance_across_A": 2.61, "contact_potential_eV": -0.91}, "standard_errors": {}, "definitions": {"work_of_separation_J_per_m2": "The energy to part the interface into two relaxed slabs, with the film still strained.", "shortest_distance_across_A": "The shortest distance between an atom of the substrate and one of the film.", "contact_potential_eV": "The film's work function less the substrate's, on the bare faces that join."}, "search": ["the learned potential PET-MAD, with D3's dispersion, relaxed 32 placings, and has a work of separation of 3.92 J/m² for this one", "Ta₂C ends, before relaxing and in one cell of its face, in Ta, C at 1.3 Å, Ta at 2.5 Å", "ScGe ends, before relaxing and in one cell of its face, in ScGe, ScGe at 0.8 Å, ScGe at 2.7 Å"], "other_endings": [], "bonding": "shortest distance across 2.61 Å (Ge–Ta, the film's atom first); contacts within 1.17 times their covalent radii and 0.7 Å of both atoms' shortest: Ge–Ta 17.1 per nm² at 2.61–3.21 Å, Sc–Ta 15.4 per nm² at 2.95–3.46 Å", "structure": {"cell_A": [[0.0, 5.374, 0.0], [-10.859, -2.687, 0.0], [0.0, 0.0, 40.32]], "symbols": "Ta C Ta Ta C Ta Ta C Ta Ta C Ta Ta C Ta Ta C Ta Ta C Ta Ta C Ta Ta C Ta Ta C Ta Ta C Ta Ta C Ta Ta C Ta Ta C Ta Ta C Ta Ta C Ta Ta C Ta Ta C Ta Ta C Ta Ta C Ta Ta C Ta Ge Sc Sc Ge Ge Sc Sc Ge Ge Sc Sc Ge Ge Sc Sc Ge Ge Sc Sc Ge Ge Sc Sc Ge Ge Sc Sc Ge Ge Sc Sc Ge Ge Sc Sc Ge Ge Sc Sc Ge", "substrate_atoms": 63, "positions_from_the_learned_potential_A": [[-7.76, 0.9, 7.2], [-9.3, 0.0, 8.47], [-9.3, 1.8, 9.71], [-7.76, 0.9, 12.13], [-9.31, 0.0, 13.38], [-9.31, 1.79, 14.63], [-7.73, 0.9, 17.06], [-9.31, -0.0, 18.29], [-9.29, 1.82, 19.54], [-4.65, 0.9, 7.2], [-6.2, 0.0, 8.47], [-6.2, 1.8, 9.71], [-4.65, 0.9, 12.13], [-6.21, 0.0, 13.38], [-6.21, 1.79, 14.63], [-4.66, 0.88, 17.07], [-6.19, -0.0, 18.37], [-6.18, 1.83, 19.51], [-6.2, 3.59, 7.2], [-7.75, 2.69, 8.47], [-7.75, -0.89, 9.71], [-6.21, 3.58, 12.13], [-7.76, 2.69, 13.38], [-7.76, -0.9, 14.63], [-6.2, 3.6, 17.08], [-7.75, 2.72, 18.32], [-7.83, -0.82, 19.61], [-1.55, 0.9, 7.2], [-3.1, 0.0, 8.47], [-3.1, 1.8, 9.71], [-1.55, 0.9, 12.13], [-3.1, 0.0, 13.38], [-3.1, 1.79, 14.63], [-1.55, 0.88, 17.03], [-3.11, -0.05, 18.31], [-3.08, 1.74, 19.49], [-3.1, 3.59, 7.2], [-4.65, 2.69, 8.47], [-4.65, -0.89, 9.71], [-3.1, 3.58, 12.13], [-4.65, 2.69, 13.38], [-4.65, -0.9, 14.63], [-3.12, 3.57, 17.04], [-4.63, 2.7, 18.3], [-4.65, -0.91, 19.7], [-9.31, -1.79, 7.2], [-10.85, -2.68, 8.47], [-10.85, -0.89, 9.71], [-9.31, -1.79, 12.13], [0.0, 0.0, 13.38], [0.0, 1.79, 14.63], [-9.29, -1.8, 17.04], [-10.86, 2.68, 18.27], [-0.02, 1.75, 19.55], [-10.86, 0.9, 7.2], [-1.55, 2.69, 8.47], [-1.55, 4.48, 9.71], [0.0, 3.58, 12.13], [-1.55, 2.69, 13.38], [-1.55, 4.48, 14.63], [-10.84, 0.88, 17.03], [-1.55, 2.67, 18.25], [-1.52, 4.43, 19.49], [-4.35, 1.93, 33.12], [-1.69, 3.11, 32.81], [-4.94, -0.81, 32.33], [-2.4, 0.41, 32.37], [-1.53, 1.94, 30.38], [-4.35, 1.73, 30.29], [-2.27, 4.51, 29.72], [-5.09, -1.1, 29.59], [-4.22, 0.52, 27.79], [-1.61, 1.63, 27.67], [-4.96, 3.07, 27.08], [-2.36, 4.18, 26.95], [-1.48, 0.47, 25.13], [-4.3, 0.21, 25.04], [-2.17, 3.03, 24.43], [-5.02, 2.79, 24.4], [-4.07, -0.97, 22.5], [-1.48, 0.31, 22.31], [-4.65, 1.6, 22.03], [-2.07, 2.92, 21.63], [-9.78, 0.59, 33.12], [-7.12, 1.77, 32.81], [-10.37, -2.16, 32.33], [-7.83, -0.93, 32.37], [-6.96, 0.59, 30.38], [-9.78, 0.38, 30.29], [-7.7, 3.17, 29.72], [-10.52, -2.45, 29.59], [-9.65, -0.83, 27.79], [-7.04, 0.28, 27.67], [-10.39, 1.73, 27.08], [-7.79, 2.84, 26.95], [-6.93, -0.95, 25.13], [-9.74, -1.16, 24.92], [-7.64, 1.58, 24.46], [-10.46, 1.49, 24.42], [-9.48, -1.99, 21.75], [-6.78, -1.41, 22.35], [-10.19, 0.55, 22.04], [-7.52, 1.17, 21.65]], "relaxed_positions_A": [[-7.76, 0.9, 7.2], [-9.3, 0.0, 8.47], [-9.3, 1.8, 9.71], [-7.76, 0.9, 12.13], [-9.31, 0.0, 13.38], [-9.31, 1.79, 14.63], [-7.73, 0.9, 17.07], [-9.32, 0.0, 18.3], [-9.3, 1.82, 19.53], [-4.65, 0.9, 7.2], [-6.2, 0.0, 8.47], [-6.2, 1.8, 9.71], [-4.65, 0.9, 12.13], [-6.21, 0.0, 13.38], [-6.21, 1.79, 14.63], [-4.65, 0.88, 17.1], [-6.19, -0.0, 18.39], [-6.2, 1.84, 19.53], [-6.2, 3.59, 7.2], [-7.75, 2.69, 8.47], [-7.75, -0.89, 9.71], [-6.21, 3.58, 12.13], [-7.76, 2.69, 13.38], [-7.76, -0.9, 14.63], [-6.19, 3.6, 17.1], [-7.76, 2.72, 18.32], [-7.83, -0.83, 19.62], [-1.55, 0.9, 7.2], [-3.1, 0.0, 8.47], [-3.1, 1.8, 9.71], [-1.55, 0.9, 12.13], [-3.1, 0.0, 13.38], [-3.1, 1.79, 14.63], [-1.56, 0.88, 17.05], [-3.11, -0.05, 18.33], [-3.08, 1.73, 19.52], [-3.1, 3.59, 7.2], [-4.65, 2.69, 8.47], [-4.65, -0.89, 9.71], [-3.1, 3.58, 12.13], [-4.65, 2.69, 13.38], [-4.65, -0.9, 14.63], [-3.12, 3.58, 17.07], [-4.63, 2.7, 18.32], [-4.64, -0.94, 19.71], [-9.31, -1.79, 7.2], [-10.85, -2.68, 8.47], [-10.85, -0.89, 9.71], [-9.31, -1.79, 12.13], [0.0, 0.0, 13.38], [0.0, 1.79, 14.63], [-9.3, -1.79, 17.06], [-10.85, 2.68, 18.28], [-0.02, 1.76, 19.55], [-10.86, 0.9, 7.2], [-1.55, 2.69, 8.47], [-1.55, 4.48, 9.71], [0.0, 3.58, 12.13], [-1.55, 2.69, 13.38], [-1.55, 4.48, 14.63], [-10.85, 0.89, 17.05], [-1.55, 2.66, 18.27], [-1.52, 4.43, 19.51], [-4.39, 1.96, 33.18], [-1.74, 3.14, 32.88], [-4.99, -0.79, 32.39], [-2.45, 0.44, 32.43], [-1.57, 1.96, 30.45], [-4.39, 1.75, 30.35], [-2.32, 4.54, 29.78], [-5.14, -1.08, 29.66], [-4.26, 0.55, 27.85], [-1.66, 1.66, 27.73], [-5.01, 3.1, 27.14], [-2.4, 4.21, 27.02], [-1.51, 0.52, 25.18], [-4.32, 0.23, 25.09], [-2.2, 3.07, 24.47], [-5.04, 2.81, 24.43], [-4.08, -0.94, 22.57], [-1.48, 0.38, 22.33], [-4.69, 1.62, 22.05], [-2.1, 2.97, 21.66], [-9.82, 0.62, 33.18], [-7.17, 1.8, 32.88], [-10.42, -2.13, 32.39], [-7.88, -0.9, 32.43], [-7.0, 0.62, 30.45], [-9.82, 0.41, 30.35], [-7.75, 3.2, 29.78], [-10.57, -2.42, 29.66], [-9.69, -0.8, 27.85], [-7.09, 0.31, 27.73], [-10.44, 1.76, 27.14], [-7.83, 2.87, 27.02], [-6.96, -0.9, 25.17], [-9.77, -1.12, 25.03], [-7.67, 1.63, 24.49], [-10.5, 1.54, 24.47], [-9.48, -1.96, 21.71], [-6.79, -1.4, 22.38], [-10.23, 0.56, 22.06], [-7.55, 1.16, 21.66]], "largest_force_eV_per_A": 0.028}, "run_times": ["structure search with the learned potential PET-MAD and D3 (103 atoms): 87 s on 16 vCPUs (Intel Xeon).", "r²SCAN+rVV10 relaxation of a slab in our DFT code, 3 runs (40 to 103 atoms): 37 to 227 s each on 16 vCPUs (AMD EPYC).", "r²SCAN+rVV10 single point of a slab in our DFT code, 3 runs (40 to 103 atoms): 51 to 220 s each on 16 vCPUs (AMD EPYC)."]}